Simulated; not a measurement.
{"formula": "Sc6Sn2ON", "space_group": "Fm-3m", "property": "orbital make-up of the electronic states", "method": {"name": "r²SCAN, with Löwdin's projections of the states", "program": "our DFT code", "known_error": "In our tests on 61 crystals, our DFT code and VASP agreed within 0.05 eV on a centre and 1 point on a share nine times in ten, but another choice of orbitals often changes a share by 10 to 60% of itself, and typically moves a centre by 0.1 eV, or by 0.3 for an early metal's d and 0.7 for a metal's p."}, "notes": ["Our DFT code projects the states on free atoms' orbitals, made orthogonal by Löwdin's method, and our own script averages over energy, so counts and shares are approximate.", "A shell's centre is the mean energy of the middle 80% of its filled states, over all its element's atoms, and its marks are the means around their 10% and 90% points. Its count includes its share of the bonds, so a formally empty shell has one too.", "What a shell has below the lowest energy that is counted, as in the 2s bands of N, O and F, is left out, so its count can be short.", "Energies are from the Fermi level, and states are counted down to −12 eV, or −17 for Sn 5s. A shell may have gaps between its marks, so its centre is a mean and needn't be a level. Weight in a distant band can pull a mark far out, and the centre too.", "Densities of states are of both spins, and are converged to about 5%, except beside narrow peaks and in dips. Those at the Fermi level are averaged over about 0.1 eV, so beside a steep edge they take in its tail.", "The rest of the states lies in shells that aren't named, such as most elements' outer s, or in no orbital, as between the atoms. Most metals' empty p shells aren't projected on, so their neighbours' counts and shares take in part of that weight.", "The d shell of Sc is wide enough to take in part of the neighbours' states, so its weight in the filled states and at the Fermi level can be too high.", "These states are calculated without spin–orbit coupling, which would split Sn 5p."], "values": {"filled_shells": {"Sc 3d": {"electrons_per_atom": 1.9, "centre_eV": -2.44, "lower_mark_eV": -6.6, "upper_mark_eV": -0.2}, "Sn 5s": {"electrons_per_atom": 1.4, "centre_eV": -8.65, "lower_mark_eV": -9.2, "upper_mark_eV": -7.0}, "Sn 5p": {"electrons_per_atom": 3.4, "centre_eV": -3.21, "lower_mark_eV": -4.7, "upper_mark_eV": -2.3}, "O 2p": {"electrons_per_atom": 5.0, "centre_eV": -7.08, "lower_mark_eV": -7.3, "upper_mark_eV": -5.8}, "N 2p": {"electrons_per_atom": 4.2, "centre_eV": -4.98, "lower_mark_eV": -5.5, "upper_mark_eV": -4.0}}, "states_at_the_fermi_level_per_eV_per_atom": 0.73, "mean_states_per_eV_per_atom_in_ranges_from_the_fermi_level": {"−1.5 to 0 eV": 0.34, "−0.3 to 0 eV": 0.54, "0 to 0.3 eV": 1.0, "0 to 1.5 eV": 1.02}, "shares_at_the_fermi_level_percent": {"Sc 3d": 85, "Sn 5p": 5, "N 2p": 1, "O 2p": 1, "the rest": 7}, "states_at_the_fermi_level_per_eV_per_atom_of_its_element": {"Sc 3d": 1.04, "Sn 5s": 0.015, "Sn 5p": 0.17, "O 2p": 0.073, "N 2p": 0.088}}, "structure": {"cell": {"a": 8.877}, "sites": [["Sc", "24e", 0.2524, 0, 0], ["Sn", "8c", 0.25, 0.25, 0.25], ["O", "4a", 0, 0, 0], ["N", "4b", 0.5, 0.5, 0.5]], "relaxed_in": "r²SCAN", "starting_structure": "a calculated one from the Alexandria database"}, "ground_state": {"method": "r²SCAN", "program": "our DFT code", "energy_above_hull_meV_per_atom": 51, "magnetic_order": "none"}, "notes_on_the_results": {"notes": ["Within 1.5 eV of the Fermi level the density of states, per eV and atom and averaged over about 0.1 eV, is highest (2.07) at +0.75 eV. It stays above half of that from +0.38 to +0.88 eV. Within 1.5 eV of the Fermi level it is lowest (0.013) at the lower end of that range."]}, "run_times": {"this_property": ["Our DFT code, r²SCAN single point with density of states (10 atoms, 7×7×7 k-mesh, 13×13×13 k-mesh for the density of states): 22 s on 4 vCPUs (AMD EPYC)."]}}